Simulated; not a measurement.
{"formula": "In4Sn3O12", "space_group": "P1", "property": "vacancy", "of": {"defect": "O vacancy", "site": ["O", "1a", 0.3022, 0.7595, 0.5544], "charge": 0}, "method": {"name": "r²SCAN supercell, relaxed in a fixed cell", "program": "dft", "known_error": "In 25 pure metals the vacancy's energy was 0.3 eV from the measured one on average and up to 1.1 eV off, and O's in twelve oxides 0.8 eV and up to 1.9; no alloy or metallic compound was checked, and of magnetic compounds only two oxides, whose O vacancies were 0.3 and 0.9 eV too high."}, "notes": ["It is in a supercell of 114 atoms that repeats every 11.4 Å.", "In the compound the chemical potential of O is at most its element's, and wherever it is lower, the vacancy costs less by as much.", "This functional tends to spread electrons that may really be localised, with a distortion and a deep level, and no starting structure was made to localise one.", "Only the neutral defect was calculated, though in a crystal with a gap a charged one may cost less.", "An element's sites are numbered in the order in which the structure lists them.", "The values leave out spin–orbit coupling.", "The remaining notes are on the crystal's structure and ground state.", "The gap of an oxide of Zn, Cd, In or tetravalent Sn in r²SCAN is often half the real one."], "caution": "Some of these results are doubtful; see the notes after them.", "values": {"formation_energy_with_its_atom_put_in_its_element_eV": 3.57, "the_same_with_no_atom_moved_eV": 4.29, "element_as": "O₂ molecules", "change_of_net_moment_muB": 0.0}, "structure": {"cell": {"a": 6.184, "b": 6.242, "c": 6.273, "alpha": 99.47, "beta": 99.46, "gamma": 99.46}, "sites": [["In", "1a", 0, 0, 0], ["In", "1a", 0.0924, 0.5525, 0.2547], ["In", "1a", 0.5343, 0.2897, 0.18], ["In", "1a", 0.7058, 0.8153, 0.4666], ["Sn", "1a", 0.2558, 0.0831, 0.5444], ["Sn", "1a", 0.3968, 0.6902, 0.8627], ["Sn", "1a", 0.7922, 0.3746, 0.7243], ["O", "1a", 0.0781, 0.5859, 0.9063], ["O", "1a", 0.2159, 0.2647, 0.294], ["O", "1a", 0.3022, 0.7595, 0.5544], ["O", "1a", 0.3403, 0.0032, 0.9568], ["O", "1a", 0.4521, 0.373, 0.7511], ["O", "1a", 0.478, 0.6252, 0.1739], ["O", "1a", 0.574, 0.105, 0.4609], ["O", "1a", 0.7147, 0.7684, 0.8058], ["O", "1a", 0.8106, 0.2736, 0.0248], ["O", "1a", 0.8144, 0.4975, 0.4479], ["O", "1a", 0.9856, 0.1179, 0.6822], ["O", "1a", 0.9841, 0.8667, 0.2874]], "relaxed_in": "r²SCAN", "starting_structure": "a calculated one from the Materials Project"}, "ground_state": {"method": "r²SCAN", "program": "dft", "energy_above_hull_meV_per_atom": 40, "magnetic_order": "none"}, "notes_on_the_results": {"notes": ["Of the sites that DFT relaxed, the cheapest is O3.", "Relaxing moves the nearest atoms: 2 Sn by between 0.19 Å inwards and 0.14 Å outwards; 1 In by 0.03 Å inwards. The distances that shorten by 0.4 Å or more, to under 3.6 Å, are 1 O–Sn from 2.70 to 2.24 Å and 1 O–O from 3.74 to 3.29 Å.", "The crystal's gap in r²SCAN is 1.79 eV, and the vacancy leaves 2.0 electrons in the conduction band or near it. Electrons or holes crowd the band of so small a cell, and an estimate of that, 0.43 eV, has been taken off the energy. Even so, the vacancy's energy can lie 0.5 eV from a lone one's.", "The final run's finer k-points raised the vacancy's energy by 0.14 eV, which is included. A learned potential (PET-OMat) gave DFT its first guesses, and found no other low minimum by pushing the atoms around this vacancy. From the undistorted crystal, DFT reached the same energy. Also relaxed: O12, 0.02 eV higher (its largest move is Sn's 0.28 Å, its shortest new contact is O–Sn at 2.29 Å and its highest filled level lies about 2.0 eV above the valence band); O2, 0.09 eV higher (its largest move is Sn's 0.26 Å, its shortest new contact is O–Sn at 2.28 Å and its highest filled level lies about 2.0 eV above the valence band); O11, 0.16 eV higher (its largest move is Sn's 0.28 Å and its highest filled level lies about 1.6 eV above the valence band); O10, 0.26 eV higher; O7, 0.27 eV higher; O5, 0.30 eV higher; O4, 0.41 eV higher; O8, 0.41 eV higher; O1, 0.42 eV higher; O9, 0.54 eV higher; O6, 0.66 eV higher."]}, "run_times": {"this_property": ["The learned potential PET-OMat, relaxations of a supercell with a vacancy (113 atoms, 12 defect positions): 5.0 min on 16 vCPUs (AMD EPYC).", "r²SCAN relaxation in a fixed cell, 16 runs (4 k-points): from 41 s (113 atoms, 7 steps) to 70 s (113 atoms, 8 steps) on 16 vCPUs (AMD EPYC), summing to 14 min.", "r²SCAN single point, 47 runs (113 atoms): from 23 s to 1.8 min (both of those: 4 k-points) on 16 vCPUs (AMD EPYC), summing to 40 min.", "r²SCAN single point, 2 runs (19 atoms): 14 s (24 k-points) and 32 s (72 k-points) on 4 vCPUs (AMD EPYC).", "Together these used 16 vCPU-hours.", "Its runs, timed or not, include those on the perfect crystal, but not any shared ones behind its element's energy."]}}